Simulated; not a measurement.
{"formula": "SrRhP", "space_group": "P2_1/c", "property": "relaxed structure and formation energy", "method": {"name": "r²SCAN", "program": "dft", "known_error": "On compounds other than oxides and halides in our tests, it missed measured formation enthalpies by 0.06 eV per atom and volumes by 1.6% on average. Its competing phases and elements may have used any of our builds. Put on one zero, their energies agreed within 0.13 meV per atom in nine of ten, but about one magnetic run in fifty ended in another state."}, "notes": ["A learned potential took the relaxation's first steps, and DFT finished it. No distortion of lower symmetry was looked for, except any that an order of spins or orbitals brings, so the crystal may be unstable against one.", "The hull is built from a list of measured and predicted phases of these elements, in the same method. Most of those were relaxed by a learned potential and then loosely by DFT, which in a few left the potential's cell as it was.", "In our tests the cohesive energies of 22 transition metals missed by 0.4 eV per atom on average, and a compound carries its elements' errors in proportion.", "The states at the Fermi level are averaged over about 0.1 eV.", "The formation energy is relative to fcc Sr (ferromagnetic in r²SCAN, unlike the real metal; the moments lower that metal by about 8 meV per Sr atom), fcc Rh and black P (measured enthalpies usually start from red P or else from white P, which lies higher)."], "structure": {"cell": {"a": 6.234, "b": 6.123, "c": 7.597, "beta": 116.8}, "sites": [["Sr", "4e", 0.1883, 0.1339, 0.366], ["Rh", "4e", 0.398, 0.6012, 0.3166], ["P", "4e", 0.2936, 0.6544, 0.5669]], "relaxed_in": "r²SCAN", "before_relaxation": {"source": "a calculated one from the Open Quantum Materials Database", "space_group": "P2_1/c", "cell": {"a": 6.25, "b": 6.125, "c": 7.637, "beta": 116.44}, "sites": [["Sr", "4e", 0.1887, 0.1334, 0.3666], ["Rh", "4e", 0.399, 0.6011, 0.3153], ["P", "4e", 0.2885, 0.6531, 0.5644]]}}, "values": {"formation_energy_eV_per_atom": -1.114, "energy_above_hull_meV_per_atom": 40, "cohesive_energy_eV_per_atom": 4.65, "band_gap_eV": 0.0, "states_at_fermi_level_per_eV_per_atom": 0.33, "unenhanced_sommerfeld_coefficient_mJ_per_K2_per_mol_of_atoms": 0.77, "density_g_per_cm3": 5.68, "volume_Å3_per_atom": 21.57, "magnetic_order": "none", "dimensions_of_bonding": 3, "is_polar": false, "nearest_neighbours_Å": {"Rh–P": 2.27, "Sr–Rh": 3.08}, "neighbours": {"Sr": "6 Rh at 3.08 to 3.60 Å, 6 P at 3.17 to 3.51 Å and 3 Sr (2 at 3.78 and 1 at 3.85 Å) [1 more P at 4.06 Å]", "Rh": "3 P (1 at 2.27, 1 at 2.29 and 1 at 2.32 Å), 1 Rh at 2.78 Å and 5 Sr at 3.08 to 3.44 Å", "P": "3 Rh (1 at 2.27, 1 at 2.29 and 1 at 2.32 Å) and 6 Sr at 3.17 to 3.51 Å"}, "lowest_mixture_of_other_formulas": [{"formula": "SrRh2P2", "space_group": "P3_221", "share_of_atoms": 0.417, "formation_energy_eV_per_atom": -1.105, "structure_is_by_analogy": true}, {"formula": "Sr3P2", "space_group": "I-42d", "share_of_atoms": 0.298, "formation_energy_eV_per_atom": -1.259, "structure_is_from": "the Materials Project"}, {"formula": "Sr3Rh7P2", "space_group": "R-3m", "share_of_atoms": 0.286, "formation_energy_eV_per_atom": -0.686, "structure_is_by_analogy": true}], "energy_above_that_mixture_meV_per_atom": -83}, "notes_on_the_results": {"notes": ["Through its 6 P, Sr shares faces with 2 Sr, edges with 7 Sr and 5 Rh, and corners with 10 Sr (Sr–P–Sr 124 to 141°) and 8 Rh. Through its 3 P, Rh shares edges with 5 Sr and 1 Rh, and corners with 8 Sr and 4 Rh (Rh–P–Rh 104 to 135°).", "The crystal lies 40 meV per atom above another structure of this formula, one built by analogy with a form of SrIrP, in space group P2_13. That structure has a formation energy of −1.155 eV per atom and 21.1 Å³ per atom, and is listed with 12 atoms in its primitive cell. On its own mesh of k-points, that structure's gap is zero in r²SCAN.", "No lower state came from starting with parallel spins."]}, "run_times": {"relaxation_and_ground_state": ["The learned potential PET-MAD, first guess at the structure, which DFT may not use (12 atoms): 13 s on 4 vCPUs (AMD EPYC).", "r²SCAN single point, 2 runs (12 atoms): 12 s (120 k-points, light settings) and 15 s (36 k-points, spin-polarised) on 4 vCPUs (Intel Xeon).", "r²SCAN single point, 3 runs (12 atoms): from 13 s (120 k-points, spin-polarised, light settings) to 17 s (336 k-points) on 16 vCPUs (Intel Xeon), summing to 44 s.", "r²SCAN relaxation (12 atoms, 150 k-points, 6 steps): 17 s on 16 vCPUs (Intel Xeon).", "r²SCAN single point with band energies (12 atoms, 192 k-points, bands at 266 k-points): 29 s on 16 vCPUs (Intel Xeon).", "Together these used 27 vCPU-minutes."]}}